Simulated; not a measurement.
{"formula": "NbS3", "space_group": "P2_1/m", "property": "relaxed structure and formation energy", "method": {"name": "r²SCAN+rVV10", "program": "dft", "known_error": "On layered crystals in our tests, it missed measured formation enthalpies by 0.08 eV per atom and volumes by 1.9% on average. Its competing phases and elements may have used any of our builds. Put on one zero, their energies agreed within 0.13 meV per atom in nine of ten, but about one magnetic run in fifty ended in another state."}, "notes": ["A learned potential took the relaxation's first steps, and DFT finished it. No distortion of lower symmetry was looked for, except any that an order of spins or orbitals brings, so the crystal may be unstable against one.", "The hull is built from a list of measured and predicted phases of these elements, in the same method. Most of those were relaxed by a learned potential and then loosely by DFT, which in a few left the potential's cell as it was.", "In our tests the cohesive energies of 22 transition metals missed by 0.4 eV per atom on average, and a compound carries its elements' errors in proportion.", "The states at the Fermi level are averaged over about 0.1 eV.", "A label such as Nb1 counts that element's sites, in the structure's order.", "The formation energy is relative to bcc Nb and orthorhombic S₈."], "structure": {"cell": {"a": 9.587, "b": 3.356, "c": 14.761, "beta": 107.66}, "sites": [["Nb", "2e", 0.0242, 0.25, 0.3814], ["Nb", "2e", 0.3384, 0.25, 0.0405], ["Nb", "2e", 0.3947, 0.25, 0.7036], ["S", "2e", 0.1274, 0.25, 0.5645], ["S", "2e", 0.4039, 0.25, 0.2236], ["S", "2e", 0.461, 0.25, 0.9053], ["S", "2e", 0.5836, 0.25, 0.4143], ["S", "2e", 0.7715, 0.25, 0.2527], ["S", "2e", 0.7719, 0.25, 0.6015], ["S", "2e", 0.8273, 0.25, 0.0691], ["S", "2e", 0.8405, 0.25, 0.9321], ["S", "2e", 0.932, 0.25, 0.7342]], "relaxed_in": "r²SCAN+rVV10", "before_relaxation": {"source": "a calculated one from the Materials Project", "space_group": "P2_1/m", "cell": {"a": 9.798, "b": 3.378, "c": 15.081, "beta": 108.45}, "sites": [["Nb", "2e", 0.0239, 0.25, 0.3831], ["Nb", "2e", 0.3421, 0.25, 0.0405], ["Nb", "2e", 0.39, 0.25, 0.7057], ["S", "2e", 0.1254, 0.25, 0.5649], ["S", "2e", 0.4112, 0.25, 0.221], ["S", "2e", 0.4593, 0.25, 0.9064], ["S", "2e", 0.5885, 0.25, 0.4093], ["S", "2e", 0.7747, 0.25, 0.2532], ["S", "2e", 0.7753, 0.25, 0.5989], ["S", "2e", 0.8243, 0.25, 0.0668], ["S", "2e", 0.8335, 0.25, 0.9327], ["S", "2e", 0.9307, 0.25, 0.7295]]}}, "values": {"formation_energy_eV_per_atom": -0.974, "energy_above_hull_meV_per_atom": 0, "cohesive_energy_eV_per_atom": 4.97, "band_gap_eV": 0.0, "states_at_fermi_level_per_eV_per_atom": 0.11, "unenhanced_sommerfeld_coefficient_mJ_per_K2_per_mol_of_atoms": 0.27, "density_g_per_cm3": 4.16, "volume_Å3_per_atom": 18.86, "magnetic_order": "none", "dimensions_of_bonding": 2, "is_polar": false, "nearest_neighbours_Å": {"S–S": 2.06, "Nb–S": 2.47}, "neighbours": {"Nb1 and Nb2": "8 S at 2.49 to 2.60 Å", "Nb3": "8 S at 2.47 to 2.85 Å", "S1 and S3": "4 Nb at 2.49 to 2.85 Å", "S2": "3 Nb (2 at 2.54 and 1 at 2.58 Å) and 1 S at 2.82 Å", "S4": "2 Nb at 2.47 Å (86° apart) and 2 S at 2.81 and 2.82 Å", "S5": "3 Nb (2 at 2.53 and 1 at 2.59 Å)", "S6": "2 S at 2.09 and 2.81 Å and 2 Nb at 2.53 Å", "S7, S8 and S9": "1 S at 2.06 to 2.09 Å and 2 Nb at 2.52 to 2.53 Å"}, "shortest_distances_of_other_pairs_Å": {"Nb–Nb": 3.36}, "lowest_mixture_of_other_formulas": [{"formula": "NbS4", "space_group": "C2/c", "share_of_atoms": 0.625, "formation_energy_eV_per_atom": -0.763, "structure_is_by_analogy": true}, {"formula": "NbS2", "space_group": "P6_3/mmc", "share_of_atoms": 0.375, "formation_energy_eV_per_atom": -1.225, "structure_is_from": "the Materials Project"}], "energy_above_that_mixture_meV_per_atom": -38}, "measured": ["Measured: band gap 0.38 eV (type II, Peierls gap 2Δ of the charge-density-wave state).", "Measured: band gap 0.38 eV (type II, Peierls (CDW) gap 2Δ, below the Peierls transition, resistivity).", "Measured on NbS3 (distorted ZrSe3 type, P-1): density 4.143 g/cm³."], "notes_on_the_results": {"notes": ["Through their 8 S, Nb1 and Nb2 each share faces with 2 Nb, edges with 4 Nb, and a corner with 1 Nb. Through its 8 S, Nb3 shares faces with 2 Nb, edges with 4 Nb, and corners with 2 Nb.", "The strongest bonds, judged by their lengths, form layers, and the shortest contact between those is S–S at 3.30 Å.", "Another structure of this formula, one from the Materials Project in space group P-1, lies 22 meV per atom above the crystal.", "No lower state came from starting with parallel spins."]}, "run_times": {"relaxation_and_ground_state": ["r²SCAN+rVV10 single point, 4 runs (24 atoms): from 7 s (72 k-points, light settings) to 13 s (72 k-points, spin-polarised, light settings) on 16 vCPUs (AMD EPYC), summing to 43 s.", "r²SCAN+rVV10 relaxation, 2 runs (24 atoms): 26 s (84 k-points, 9 steps) and 28 s (192 k-points, 6 steps) on 16 vCPUs (AMD EPYC).", "r²SCAN+rVV10 single point with band energies (24 atoms, 96 k-points, bands at 162 k-points): 18 s on 16 vCPUs (AMD EPYC).", "Together these used 31 vCPU-minutes."]}}